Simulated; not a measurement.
{"material": "amorphous Si₇₈H₁₂O₁₀ at 2.380 g/cm³", "nominal_atomic_percent": {"H": 12.0, "O": 10.0, "Si": 78.0}, "how_its_cells_were_made": "Learned potentials (NEPs) cooled 6 melts of about 110 atoms (starting temperature 2400 to 2700 K) at 5.4 to 340 K/ps, at the stated density. Of several coolings of each, the amorphous one of lowest energy was annealed by the learned potential PET-MAD. The amorphous ones were 5 from NEP89 and 1 from the NEP fitted to PBEsol. VASP, in r²SCAN+rVV10 without spin, then relaxed each glass's atoms at 0 K. Springs hindered gas molecules from forming while it was hot, and O from bonding to C or H. The density is an input. So fast a quench leaves far more dangling bonds than a real film has, and the composition may really crystallise or unmix.", "cell": "Number 3 of 6. One cell's values scatter about the glass's.", "atoms_in_the_cell": {"H": 14, "O": 11, "Si": 87}, "structure": {"method": "A learned potential's quench, last relaxed in r²SCAN+rVV10 by our DFT code.", "cubic_cell_side_angstrom": 12.248, "positions_angstrom": {"H": [[2.02, 2.21, 5.2], [3.87, 3.55, 4.5], [11.34, 10.16, 6.76], [3.81, 8.73, 8.03], [1.32, 9.45, 7.53], [11.4, 8.07, 1.41], [4.98, 0.06, 12.02], [11.88, 0.23, 6.52], [2.44, 1.22, 11.5], [9.4, 11.59, 6.07], [1.99, 11.41, 6.15], [1.04, 10.62, 12.14], [1.88, 7.8, 1.54], [9.37, 10.42, 4.49]], "O": [[1.91, 4.88, 3.08], [10.69, 8.58, 3.42], [0.97, 11.81, 3.93], [4.12, 4.05, 6.82], [0.35, 9.24, 5.12], [10.68, 12.17, 3.16], [1.89, 5.68, 5.49], [11.98, 1.75, 4.59], [4.87, 6.29, 1.56], [0.72, 9.6, 2.57], [0.73, 7.18, 3.56]], "Si": [[2.51, 7.01, 6.26], [9.18, 9.17, 3.71], [6.21, 8.14, 6.04], [2.36, 12.2, 1.26], [9.19, 0.65, 3.23], [8.65, 0.49, 5.49], [7.77, 9.77, 1.87], [3.84, 1.06, 2.71], [11.7, 11.39, 7.5], [8.31, 10.07, 8.38], [11.31, 7.32, 7.62], [9.6, 8.23, 8.89], [1.82, 10.76, 2.96], [9.48, 2.21, 6.74], [7.04, 10.36, 10.29], [3.82, 10.05, 4.05], [0.54, 1.49, 9.18], [2.65, 4.34, 1.72], [4.71, 1.21, 8.88], [4.29, 9.31, 0.3], [10.39, 11.18, 11.16], [5.93, 0.37, 3.41], [10.87, 2.22, 10.18], [6.02, 3.44, 0.1], [6.79, 0.51, 9.94], [8.55, 4.28, 6.48], [5.29, 7.1, 2.93], [1.0, 5.67, 4.13], [0.77, 8.5, 6.53], [5.48, 9.35, 2.34], [3.48, 11.24, 6.08], [9.93, 6.16, 6.11], [6.85, 4.2, 4.92], [3.44, 2.16, 4.78], [7.43, 3.58, 8.44], [0.76, 3.13, 7.52], [0.94, 3.45, 0.47], [11.29, 7.19, 0.24], [7.96, 6.63, 9.02], [11.53, 4.26, 9.08], [2.5, 7.82, 0.19], [8.63, 9.88, 11.96], [6.08, 6.55, 7.7], [9.23, 4.76, 9.34], [6.45, 10.22, 7.0], [10.11, 4.7, 2.63], [4.69, 6.78, 9.53], [6.57, 2.66, 3.28], [4.64, 3.1, 1.94], [1.85, 2.42, 10.85], [9.46, 4.31, 11.6], [2.64, 6.36, 8.49], [8.89, 1.57, 8.98], [11.18, 4.84, 4.64], [8.66, 6.41, 2.01], [9.11, 2.25, 0.3], [3.69, 3.16, 9.75], [6.43, 12.14, 5.63], [7.08, 1.31, 12.12], [11.33, 4.88, 0.64], [0.25, 10.25, 10.91], [8.27, 7.58, 5.13], [0.44, 6.37, 9.28], [5.65, 8.51, 10.85], [12.12, 0.65, 3.43], [0.48, 1.35, 1.31], [1.11, 11.49, 9.12], [7.19, 6.13, 3.71], [4.61, 1.02, 6.48], [4.16, 7.88, 4.84], [0.02, 8.63, 3.66], [10.95, 0.94, 12.13], [7.58, 5.15, 0.42], [4.32, 10.13, 7.94], [7.48, 12.1, 1.81], [5.72, 4.43, 6.87], [3.42, 11.58, 9.49], [3.71, 5.88, 0.43], [0.65, 7.93, 11.01], [8.8, 2.81, 2.51], [9.85, 11.68, 8.89], [3.77, 11.44, 11.83], [11.55, 2.81, 5.75], [4.81, 4.82, 10.87], [2.85, 4.15, 7.88], [7.33, 6.92, 11.22], [9.46, 7.87, 11.23]]}}, "density": {"method": "It's an input.", "g_per_cm3": 2.38}, "pressure": {"method": "The static pressure at that density, in r²SCAN+rVV10 by our DFT code.", "known_error": "It was within 1.5 GPa of VASP's in 19 films. It depends on the quench, and isn't a prediction of a deposited film's stress.", "gpa": 4.2}, "thermal_conductivity": {"method": "Calculated by the harmonic theory of Allen and Feldman, in r²SCAN+rVV10 without spin, by our plane-wave PAW DFT code. That relaxed the cell's atoms again at its volume, to 0.003 eV/Å, and found its force constants by perturbation theory, at 500 eV and the k-point (¼, ¼, ¼). They were interpolated to 4×4×4 wavevectors. The long-ranged forces of the Born charges are left out in this cell, where the filled and empty levels at that k-point, which may be a defect's, lie within 0.5 eV, and the levels there are smeared by 0.05 eV. A mode's diffusivity sums its couplings to the others by the heat flux, and we gave that sum's delta function a Gaussian's standard deviation of 1.2 meV, which is four spacings of the lower half of the modes. The modes have Bose–Einstein statistics, and the structure is frozen at every temperature. Anharmonicity, the long free paths of sound waves, any electrons' heat and a film's interfaces are left out.", "known_error": "It failed its check, and can read far too low. For 17 films of silicon nitride, silicon and carbon at room temperature, it gave a median 0.7 of the measured value, and 0.4 to 1.0 for eight in ten. It told them apart no better than one constant does. Hydrogenated silicon came out at a third of the measured value, and a bulk diamond-like carbon at under a tenth. Three carbon films read 0.8 to 1.5 at room temperature, and 0.4 to 0.9 at 100 K.", "cautions": ["Some of these results are doubtful; see the notes after them."], "at_300_k_w_per_m_k": 0.686, "along_x_y_and_z_at_300_k_w_per_m_k": [0.735, 0.668, 0.656], "by_temperature_w_per_m_k": {"100 K": 0.415, "150 K": 0.539, "200 K": 0.613, "250 K": 0.658, "300 K": 0.686, "400 K": 0.719, "500 K": 0.735, "600 K": 0.744}, "notes_on_the_results": {"cautions": ["In this cell, halving or doubling the Gaussian changes the value at 100 K by 11%."]}}, "run_times": ["r²SCAN+rVV10 relaxation, perturbation theory and Allen–Feldman sums in our DFT code (112 atoms): 1,657 s on 16 vCPUs (AMD EPYC)."]}